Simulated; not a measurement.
{"formula": "GaTaO4", "space_group": "P2/c", "property": "Seebeck coefficient against doping and temperature", "of": {"carriers": "holes"}, "method": {"name": "Boltzmann equation at a constant relaxation time, on HSE06's bands with spin–orbit coupling, as our own script fitted them to its levels and r²SCAN's", "program": "The DFT code and BoltzTraP2 26.3.1", "known_error": "In our only tests with gaps over 1 eV in r²SCAN, on three oxides and TiCoSb, whose gaps reach 2.2 eV, it fell short of all 14 measured coefficients, typically by a third."}, "notes": ["BoltzTraP2 interpolated the bands from 491 k-points that symmetry leaves distinct, and misses further points near the edges by about 2 meV.", "Each mass is that of one parabolic band with as many holes and the same conductivity or Seebeck coefficient.", "The values without an axis are for grains of all orientations side by side. In so low a symmetry the axes are the conductivity's principal ones, which are found anew at each doping and temperature.", "While one sign of carrier conducts, the coefficient depends on how the relaxation time changes with energy, and not on its length. The second set of values has scattering in proportion to the density of states, which in doped crystals missed measurements by more, nearly always falling short, and sometimes had the wrong sign.", "Doping only moves the Fermi level in the static crystal's bands, which is crude at 10²¹ per cm³. Phonon drag and polarons are left out, and whether the crystal can be so doped or so heated isn't calculated.", "The remaining notes are on the crystal's structure and ground state.", "In a wide-gap oxide of Ti, V, Nb, Ta, Mo or W, the gap in r²SCAN is typically 0 to 15% below the measured edge of absorption, by our tests."], "caution": "Some of these results are doubtful; see the notes after them.", "structure": {"cell": {"a": 4.595, "b": 5.574, "c": 4.966, "beta": 90.53}, "sites": [["Ga", "2e", 0, 0.1617, 0.25], ["Ta", "2f", 0.5, 0.6797, 0.25], ["O", "4g", 0.229, 0.1139, 0.9207], ["O", "4g", 0.2718, 0.386, 0.4194]], "relaxed_in": "r²SCAN", "starting_structure": "a calculated one from the Materials Cloud three-dimensional crystals database, as copied in the data set Massive Atomic Diversity"}, "values": {"net_doping_per_cm3": [1e+18, 1e+19, 1e+20, 1e+21], "seebeck_coefficient_microvolt_per_K": {"300 K": [731, 533, 342, 177], "600 K": [838, 640, 442, 249], "900 K": [878, 680, 482, 285]}, "seebeck_coefficient_with_scattering_by_density_of_states_microvolt_per_K": {"300 K": [592, 394, 203, 60], "600 K": [740, 542, 346, 167], "900 K": [816, 618, 421, 231]}, "seebeck_coefficient_by_axis_microvolt_per_K": {"best conducting": {"300 K": [712, 515, 324, 168], "600 K": [833, 634, 437, 245], "900 K": [874, 676, 478, 281]}, "second": {"300 K": [743, 546, 352, 181], "600 K": [841, 643, 445, 252], "900 K": [880, 682, 484, 287]}, "third": {"300 K": [792, 594, 396, 202], "600 K": [851, 653, 455, 256], "900 K": [889, 690, 492, 294]}}, "conductivity_over_relaxation_time_1e18_per_ohm_m_s": {"300 K": [0.013, 0.13, 1.2, 10], "600 K": [0.008, 0.08, 0.79, 7.5], "900 K": [0.0062, 0.062, 0.62, 6.0]}, "conductivity_over_relaxation_time_by_axis_1e18_per_ohm_m_s": {"best conducting": {"300 K": [0.023, 0.22, 2.1, 17], "600 K": [0.013, 0.13, 1.3, 12], "900 K": [0.0097, 0.097, 0.97, 9.3]}, "second": {"300 K": [0.012, 0.12, 1.1, 9.6], "600 K": [0.0076, 0.076, 0.76, 7.1], "900 K": [0.006, 0.06, 0.6, 5.8]}, "third": {"300 K": [0.0044, 0.044, 0.45, 4.6], "600 K": [0.0036, 0.036, 0.36, 3.5], "900 K": [0.0029, 0.029, 0.29, 2.8]}}, "fermi_level_below_the_valence_band_top_eV": {"300 K": [-0.15, -0.09, -0.02, 0.04], "600 K": [-0.38, -0.26, -0.14, -0.01], "900 K": [-0.62, -0.45, -0.27, -0.08]}, "conductivity_mass_in_electron_masses": {"300 K": [2.2, 2.2, 2.3, 2.7], "600 K": [3.5, 3.5, 3.5, 3.8], "900 K": [4.5, 4.5, 4.5, 4.7]}, "seebeck_mass_in_electron_masses": {"300 K": [6.3, 6.3, 6.6, 7.9], "600 K": [7.2, 7.2, 7.2, 7.3], "900 K": [6.6, 6.6, 6.6, 6.5]}, "highest_power_factor_over_relaxation_time_1e10_W_per_m_K2_s": {"300 K": 32, "600 K": 46, "900 K": 48}, "doping_at_that_power_factor_per_cm3": {"300 K": 1e+21, "600 K": 1e+21, "900 K": 1e+21}, "seebeck_coefficient_at_that_power_factor_microvolt_per_K": {"300 K": 177, "600 K": 249, "900 K": 285}, "gap_of_these_bands_eV": 5.17}, "ground_state": {"method": "r²SCAN", "program": "dft", "energy_above_hull_meV_per_atom": 0, "magnetic_order": "none"}, "notes_on_the_results": {"notes": ["The bands are r²SCAN's, corrected by a fit to HSE06's own levels at 46 k-points. Near the edges the fit misses a point that is left out of it by about 7 meV, on average.", "The bands have a gap of 5.17 eV, against a gap of 4.09 eV in r²SCAN with spin–orbit coupling.", "Within 0.3 eV of their top, the valence bands have maxima at Γ (one valley), at a point near k = (0.33, 0, −0.1) (2 valleys, 0.04 eV lower), at a point near k = (0.3, 0, 0.19) (2 valleys, 0.04 eV lower), at a point near k = (0.27, 0.5, 0.43) (2 valleys, 0.05 eV lower) and further off at other points. Here k is in the reciprocal axes of the conventional cell. Valleys with a barrier of under 15 meV between them count as one.", "The highest power factor is sought among the dopings of 10¹⁷ to 10²¹ per cm³ that give the coefficient the carriers' own sign, and leave the Fermi level within 0.5 eV of the gap. At 300, 600 and 900 K it is still rising at one of those limits."]}, "run_times": {"this_property": ["r²SCAN+SOC single point with band energies, 8 runs (12 atoms, 72 k-points): from 14 s (bands at 28 k-points) to 36 s (bands at 100 k-points) on 16 vCPUs (AMD EPYC), summing to 3.5 min.", "Gaussian-process model of a hybrid's correction to the bands, 3 runs: 3 to 4 s each on 4 vCPUs (Intel Xeon), summing to 10 s.", "HSE06+SOC single point with band energies, 2 runs (12 atoms, 36 k-points, light settings): 3.9 min (bands at 18 k-points) and 4.8 min (bands at 14 k-points) on 16 vCPUs (AMD EPYC).", "BoltzTraP2, band interpolation and Boltzmann transport (12 atoms, 12 bands, 491 irreducible k-points): 10 s on 4 vCPUs (Intel Xeon).", "BoltzTraP2, band interpolation and search for valleys (12 atoms, 12 bands, 491 irreducible k-points): 5 s on 4 vCPUs (Intel Xeon).", "Together these used 3.3 vCPU-hours."]}}